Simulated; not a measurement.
{"material": "NbB₂ on Ge(001)", "family": "metallic compounds on silicon and germanium", "design": {"semiconductor": "Ge", "face": "(001)", "contact": "NbB2"}, "name": "NbB₂ on Ge(001)", "semiconductor": "Ge", "semiconductor_face": "(001)", "contact": "NbB2", "contact_structure": "AlB₂ type", "contact_space_group": "P6/mmm", "spin": "none, so any magnetic order is left out", "terminating_element": null, "segregated_element": null, "method": "Periodic cells of alternating semiconductor and contact, each with two interfaces and its own orientation of the contact, which takes the strain. The learned potential PET-MAD chose each cell's endings and arrangement. Our DFT code then relaxed all but the semiconductor's middle in r²SCAN (PAW, 480 eV). A barrier joins r²SCAN's Fermi level to the bulk's HSE06 band edges through the electrostatic potential in that middle, with spin–orbit coupling in the valence edge. It and the interface energy are means of the cell's two interfaces. The interface energy is against the bulk semiconductor and the strained contact, whose strain energy is the learned potential's, at the chemical potentials given, and against the pure element for any added atoms. A relaxation has settled once its forces are under 0.12 eV/Å and the next step promises under 0.03 eV, or once they are under 0.35 eV/Å and two steps have gained under 0.03 eV.", "check_against_measurements": {"summary": "This method failed its comparison with measurements on such contacts. Against published barriers of 12 compound contacts on Si and Ge, half of them sputtered nitrides and most with one reading, it was 0.30 eV off (root mean square). The difference between two contacts was 0.36 eV off, which is worse than the 0.26 eV of predicting none, and had the right sign in only 7 of 18 pairs that differ by 0.2 eV or more. Three of the nitrides, including the worst miss, had an amorphous layer at the interface, which the calculation lacks, but it fails without them too. SiGe and interface energies are unchecked. So these values are this method's, and aren't known to be a real contact's.", "properties": {}}, "known_limit": "In the comparison with measurements, six of the seven contacts on Ge whose electron barriers were calculated under 0.35 eV measure 0.49 to 0.60 eV. So a low calculated electron barrier on Ge, or a high one for holes, is probably not a real contact's.", "notes": ["every interface is clean and at 0 K; the search lets the outer 3 to 4 Å of each crystal mix, which for a reactive metal can take up most or all of the contact, as that may be only 11 Å thick", "the search is short and can miss the lowest arrangement, and the barriers have no image lowering or band bending", "the k-mesh is shifted to leave out the zone's centre, so states at a band's very edge aren't sampled; a negative barrier means that the Fermi level lies in the band, and its size is rough", "VASP supplied the band edges' small steps from the k-mesh to the true extrema, and the spin–orbit shift"], "caution": "Some of these results are doubtful; see the notes after them.", "electron_barrier_eV": 0.56, "hole_barrier_eV": 0.09, "hse06_band_gap_eV": 0.65, "interface_energy_J_per_m2": 1.53, "values_are": "means over the cells", "cells_without_a_result": 0, "barrier_standard_error_eV": 0.07, "barrier_standard_error_is": "from the 0.14 eV by which such a contact's cells usually scatter", "chemical_potentials_against_the_elements_eV": {"Ge": 0.0, "Nb": -1.13, "B": -0.57}, "cells": [{"contact_face": "(10-10)", "contact_strains_percent": [2.3, -4.5], "area_angstrom2": 80.5, "formula": "B80Ge84Nb48", "electron_barrier_eV": 0.63, "hole_barrier_eV": 0.02, "interface_energy_J_per_m2": 1.3, "rough_electron_barriers_at_the_semiconductors_upper_and_lower_faces_from_the_field_in_its_middle_eV": [0.71, 0.56], "depth_of_the_deepest_atom_whose_bonding_differs_from_the_bulks_angstrom": 4.1, "k_mesh": [4, 4, 1], "largest_force_eV_per_angstrom": 0.069, "relaxation_settled": true, "thickest_mixed_layer_angstrom": 0.0, "contact_atoms": 128, "contact_atoms_over_3.6_angstrom_from_the_semiconductors": 95, "structure_from_the_learned_potential": {"lattice_angstrom": [[4.013, 8.027, 0.0], [-8.027, 4.013, 0.0], [-3.084, 0.747, 38.787]], "species": ["Nb", "Nb", "Nb", "Nb", "Nb", "Nb", "Nb", "Nb", "B", "B", "B", "B", "B", "B", "B", "B", "B", "B", "B", "B", "B", "B", "B", "B", "Nb", "Nb", "Nb", "Nb", "Nb", "Nb", "Nb", "Nb", "Ge", "Ge", "Ge", "Ge", "Ge", "Ge", "Ge", "Ge", "Ge", "Ge", "Ge", "Ge", "Ge", "Ge", "Ge", "Ge", "Ge", "Ge", "Ge", "Ge", "Ge", "Ge", "Ge", "Ge", "Ge", "Ge", "Ge", "Ge", "Ge", "Ge", "Ge", "Ge", "Ge", "Ge", "Ge", "Ge", "Ge", "Ge", "Ge", "Ge", "Ge", "Ge", "Ge", "Ge", "Ge", "Ge", "Ge", "Ge", "Ge", "Ge", "Ge", "Ge", "Ge", "Ge", "Ge", "Ge", "Ge", "Ge", "Ge", "Ge", "Ge", "Ge", "Ge", "Ge", "Ge", "Ge", "Ge", "Ge", "Ge", "Ge", "Ge", "Ge", "Ge", "Ge", "Ge", "Ge", "Ge", "Ge", "Ge", "Ge", "Ge", "Ge", "Ge", "Ge", "Nb", "Nb", "Nb", "Nb", "Nb", "Nb", "Nb", "Nb", "B", "B", "B", "B", "B", "B", "B", "B", "B", "B", "B", "B", "B", "B", "B", "B", "Nb", "Nb", "Nb", "Nb", "Nb", "Nb", "Nb", "Nb", "B", "B", "B", "B", "B", "B", "B", "B", "B", "B", "B", "B", "B", "B", "B", "B", "Nb", "Nb", "Nb", "Nb", "Nb", "Nb", "Nb", "Nb", "B", "B", "B", "B", "B", "B", "B", "B", "B", "B", "B", "B", "B", "B", "B", "B", "Nb", "Nb", "Nb", "Nb", "Nb", "Nb", "Nb", "Nb", "B", "B", "B", "B", "B", "B", "B", "B", "B", "B", "B", "B", "B", "B", "B", "B"], "cartesian_positions_angstrom": [[-4.358, 5.109, -16.89], [-0.346, 3.096, -16.889], [-7.366, 4.093, -16.89], [-3.35, 2.081, -16.878], [-5.362, 8.117, -16.876], [-2.348, 9.106, -16.868], [-1.351, 6.11, -16.866], [1.665, 7.103, -16.865], [-5.347, 3.096, -15.984], [-6.366, 6.117, -15.979], [-4.351, 10.112, -15.977], [-2.36, 4.102, -15.968], [0.653, 5.095, -15.963], [-1.342, 1.073, -15.967], [-3.361, 7.124, -15.952], [-0.338, 8.098, -15.942], [0.164, 1.589, -15.089], [-2.827, 10.613, -15.074], [-3.842, 3.599, -15.075], [-0.865, 4.591, -15.069], [-4.868, 6.624, -15.072], [2.156, 5.597, -15.054], [1.175, 8.591, -15.043], [-1.85, 7.612, -15.02], [-5.868, 4.612, -14.265], [-1.826, 2.581, -14.259], [-0.798, 9.628, -14.257], [-2.873, 5.621, -14.217], [3.248, 7.585, -14.23], [1.118, 3.603, -14.205], [-3.878, 8.645, -14.202], [0.136, 6.552, -14.19], [-3.889, 3.734, -12.732], [1.278, 8.464, -12.738], [-1.894, 7.894, -12.649], [-5.015, 6.668, -12.622], [-7.288, 4.485, -12.053], [0.628, 4.996, -11.878], [-0.498, 2.618, -11.884], [-1.7, 5.649, -11.822], [-4.093, 10.109, -11.714], [-0.082, 9.911, -11.208], [2.067, 5.932, -10.101], [-5.209, 6.048, -10.037], [-2.206, 10.0, -10.007], [-1.99, 2.172, -9.931], [-2.713, 6.018, -9.646], [2.017, 8.032, -8.689], [-5.959, 4.045, -8.645], [-5.884, 8.002, -8.589], [-2.081, 8.065, -8.468], [-2.074, 4.039, -8.373], [0.014, 0.039, -7.217], [0.027, 8.013, -7.176], [0.069, 4.016, -7.172], [-4.082, 3.951, -7.017], [-4.021, 8.083, -7.0], [-0.007, 9.968, -5.658], [-4.025, 6.015, -5.659], [-4.012, 10.118, -5.674], [0.004, 2.018, -5.72], [0.017, 6.013, -5.714], [2.007, 6.02, -4.257], [-2.007, 2.007, -4.257], [-2.007, 6.02, -4.257], [-2.007, 10.033, -4.257], [-6.02, 6.02, -4.257], [2.007, 8.027, -2.838], [-2.007, 4.013, -2.838], [-2.007, 8.027, -2.838], [-6.02, 4.013, -2.838], [-6.02, 8.027, -2.838], [-4.013, 8.027, -1.419], [0.0, 0.0, -1.419], [0.0, 4.013, -1.419], [0.0, 8.027, -1.419], [-4.013, 4.013, -1.419], [-4.013, 10.033, 0.0], [0.0, 2.007, 0.0], [0.0, 6.02, 0.0], [0.0, 10.033, 0.0], [-4.013, 6.02, 0.0], [-2.007, 6.02, 1.419], [-2.007, 10.033, 1.419], [-6.02, 6.02, 1.419], [2.007, 6.02, 1.419], [-2.007, 2.007, 1.419], [-2.007, 8.027, 2.838], [-6.02, 4.013, 2.838], [-6.02, 8.027, 2.838], [2.007, 8.027, 2.838], [-2.007, 4.013, 2.838], [0.0, 4.013, 4.257], [0.0, 8.027, 4.257], [-4.013, 4.013, 4.257], [-4.013, 8.027, 4.257], [0.0, 0.0, 4.257], [-0.018, 6.008, 5.701], [-0.164, 10.04, 5.738], [-4.021, 6.006, 5.672], [-3.881, 10.052, 5.632], [0.033, 2.003, 5.707], [2.123, 6.004, 6.971], [-2.069, 2.216, 7.015], [-2.059, 6.024, 7.129], [-2.109, 10.122, 7.433], [-5.974, 6.046, 7.284], [1.918, 8.136, 8.233], [-2.638, 7.881, 8.656], [-5.273, 8.267, 8.667], [-2.018, 4.106, 8.672], [0.357, 3.269, 9.021], [-5.384, 4.943, 9.559], [-0.442, 9.872, 9.657], [3.83, 7.771, 9.616], [0.438, 6.74, 9.676], [-3.402, 3.848, 11.09], [-4.408, 6.921, 11.108], [1.6, 8.822, 11.13], [-0.454, 4.775, 11.142], [2.585, 5.805, 11.166], [-1.468, 7.871, 11.145], [-2.398, 10.886, 11.209], [0.597, 1.826, 11.192], [0.573, 6.835, 11.959], [-2.435, 5.852, 11.956], [-0.4, 9.858, 11.966], [3.587, 7.843, 11.975], [-5.414, 4.86, 11.983], [-1.43, 2.808, 11.985], [-3.427, 8.876, 11.999], [1.588, 3.83, 12.006], [-3.928, 5.353, 12.855], [2.083, 7.339, 12.869], [-2.927, 2.329, 12.867], [-0.926, 6.339, 12.866], [-6.927, 4.336, 12.901], [-1.912, 9.358, 12.899], [-4.936, 8.351, 12.901], [0.08, 3.332, 12.904], [0.089, 8.349, 13.78], [1.082, 5.345, 13.792], [-1.929, 4.339, 13.79], [-4.92, 3.341, 13.791], [-0.921, 1.318, 13.798], [-3.935, 10.364, 13.801], [-5.925, 6.348, 13.799], [-2.932, 7.352, 13.796], [-0.924, 6.343, 14.693], [0.08, 3.334, 14.705], [-4.934, 8.354, 14.707], [-3.925, 5.344, 14.694], [-2.924, 2.329, 14.694], [2.086, 7.346, 14.701], [-6.935, 4.336, 14.711], [-1.92, 9.357, 14.704], [-2.425, 5.844, 15.602], [-1.422, 2.833, 15.604], [1.587, 3.84, 15.61], [-5.43, 4.84, 15.607], [-0.414, 9.855, 15.602], [0.582, 6.848, 15.602], [3.595, 7.85, 15.61], [-3.428, 8.855, 15.609], [-3.425, 3.839, 16.502], [1.589, 8.854, 16.503], [0.587, 1.832, 16.505], [-2.42, 10.862, 16.507], [-1.42, 7.852, 16.502], [-0.42, 4.843, 16.503], [2.592, 5.847, 16.506], [-4.429, 6.85, 16.506], [-2.426, 5.845, 17.401], [-1.422, 2.834, 17.4], [1.588, 3.838, 17.403], [-5.433, 4.842, 17.403], [-0.416, 9.856, 17.4], [0.584, 6.847, 17.4], [3.596, 7.85, 17.403], [-3.427, 8.854, 17.403], [-3.93, 5.344, 18.304], [-2.925, 2.333, 18.301], [0.083, 3.338, 18.302], [-6.938, 4.339, 18.304], [-1.921, 9.354, 18.304], [-0.92, 6.346, 18.303], [2.091, 7.348, 18.304], [-4.933, 8.353, 18.306], [-4.931, 3.337, 19.196], [0.085, 8.352, 19.197], [-0.916, 1.331, 19.197], [-3.926, 10.358, 19.199], [-2.925, 7.352, 19.202], [-1.923, 4.344, 19.196], [1.087, 5.345, 19.199], [-5.936, 6.35, 19.199], [-3.933, 5.349, 20.1], [-2.926, 2.332, 20.095], [0.082, 3.341, 20.098], [-6.937, 4.338, 20.099], [-1.921, 9.352, 20.102], [-0.921, 6.348, 20.1], [2.093, 7.344, 20.098], [-4.933, 8.354, 20.105], [-5.436, 4.844, 21.001], [-0.417, 9.853, 21.0], [-1.423, 2.84, 20.996], [3.601, 7.848, 20.997], [-3.426, 8.852, 21.011], [-2.428, 5.848, 21.007], [0.588, 6.847, 21.004], [1.589, 3.844, 21.007]]}, "structure_relaxed_in_r2scan": {"lattice_angstrom": [[4.013, 8.027, 0.0], [-8.027, 4.013, 0.0], [-3.124, 0.77, 38.847]], "species": ["Nb", "Nb", "Nb", "Nb", "Nb", "Nb", "Nb", "Nb", "B", "B", "B", "B", "B", "B", "B", "B", "B", "B", "B", "B", "B", "B", "B", "B", "Nb", "Nb", "Nb", "Nb", "Nb", "Nb", "Nb", "Nb", "Ge", "Ge", "Ge", "Ge", "Ge", "Ge", "Ge", "Ge", "Ge", "Ge", "Ge", "Ge", "Ge", "Ge", "Ge", "Ge", "Ge", "Ge", "Ge", "Ge", "Ge", "Ge", "Ge", "Ge", "Ge", "Ge", "Ge", "Ge", "Ge", "Ge", "Ge", "Ge", "Ge", "Ge", "Ge", "Ge", "Ge", "Ge", "Ge", "Ge", "Ge", "Ge", "Ge", "Ge", "Ge", "Ge", "Ge", "Ge", "Ge", "Ge", "Ge", "Ge", "Ge", "Ge", "Ge", "Ge", "Ge", "Ge", "Ge", "Ge", "Ge", "Ge", "Ge", "Ge", "Ge", "Ge", "Ge", "Ge", "Ge", "Ge", "Ge", "Ge", "Ge", "Ge", "Ge", "Ge", "Ge", "Ge", "Ge", "Ge", "Ge", "Ge", "Ge", "Ge", "Nb", "Nb", "Nb", "Nb", "Nb", "Nb", "Nb", "Nb", "B", "B", "B", "B", "B", "B", "B", "B", "B", "B", "B", "B", "B", "B", "B", "B", "Nb", "Nb", "Nb", "Nb", "Nb", "Nb", "Nb", "Nb", "B", "B", "B", "B", "B", "B", "B", "B", "B", "B", "B", "B", "B", "B", "B", "B", "Nb", "Nb", "Nb", "Nb", "Nb", "Nb", "Nb", "Nb", "B", "B", "B", "B", "B", "B", "B", "B", "B", "B", "B", "B", "B", "B", "B", "B", "Nb", "Nb", "Nb", "Nb", "Nb", "Nb", "Nb", "Nb", "B", "B", "B", "B", "B", "B", "B", "B", "B", "B", "B", "B", "B", "B", "B", "B"], "cartesian_positions_angstrom": [[-4.344, 5.089, -16.912], [-0.344, 3.078, -16.878], [-7.345, 4.078, -16.874], [-3.34, 2.068, -16.895], [-5.349, 8.108, -16.873], [-2.332, 9.093, -16.861], [-1.347, 6.094, -16.865], [1.678, 7.087, -16.86], [-5.332, 3.072, -15.958], [-6.354, 6.094, -15.957], [-4.339, 10.102, -15.941], [-2.338, 4.091, -15.945], [0.658, 5.085, -15.927], [-1.32, 1.054, -15.936], [-3.348, 7.114, -15.938], [-0.326, 8.09, -15.919], [0.181, 1.573, -15.047], [-2.804, 10.593, -15.031], [-3.822, 3.579, -15.074], [-0.85, 4.576, -15.022], [-4.854, 6.609, -15.083], [2.157, 5.588, -15.017], [1.195, 8.573, -15.029], [-1.837, 7.593, -15.018], [-5.827, 4.606, -14.263], [-1.804, 2.561, -14.255], [-0.783, 9.616, -14.217], [-2.87, 5.617, -14.203], [3.267, 7.551, -14.19], [1.145, 3.585, -14.175], [-3.881, 8.634, -14.18], [0.144, 6.533, -14.17], [-3.818, 3.72, -12.714], [1.286, 8.432, -12.706], [-1.927, 8.001, -12.532], [-5.034, 6.667, -12.508], [-7.181, 4.592, -12.038], [0.576, 4.933, -11.823], [-0.569, 2.601, -11.832], [-1.705, 5.741, -11.811], [-4.079, 10.131, -11.734], [-0.13, 9.921, -11.18], [2.088, 5.903, -10.103], [-5.184, 6.07, -9.977], [-2.24, 10.056, -9.969], [-2.03, 2.122, -9.888], [-2.692, 6.011, -9.616], [1.998, 7.985, -8.672], [-5.962, 4.072, -8.606], [-5.892, 8.009, -8.563], [-2.101, 8.079, -8.461], [-2.061, 4.021, -8.364], [-0.002, 0.04, -7.198], [0.01, 8.019, -7.17], [0.069, 4.004, -7.152], [-4.069, 3.965, -7.005], [-4.032, 8.077, -6.981], [-0.006, 9.974, -5.659], [-4.024, 6.018, -5.649], [-4.009, 10.114, -5.669], [-0.003, 2.012, -5.705], [0.012, 6.014, -5.714], [2.007, 6.02, -4.257], [-2.007, 2.007, -4.257], [-2.007, 6.02, -4.257], [-2.007, 10.033, -4.257], [-6.02, 6.02, -4.257], [2.007, 8.027, -2.838], [-2.007, 4.013, -2.838], [-2.007, 8.027, -2.838], [-6.02, 4.013, -2.838], [-6.02, 8.027, -2.838], [-4.013, 8.027, -1.419], [0.0, 0.0, -1.419], [0.0, 4.013, -1.419], [0.0, 8.027, -1.419], [-4.013, 4.013, -1.419], [-4.013, 10.033, 0.0], [0.0, 2.007, 0.0], [0.0, 6.02, 0.0], [0.0, 10.033, 0.0], [-4.013, 6.02, 0.0], [-2.007, 6.02, 1.419], [-2.007, 10.033, 1.419], [-6.02, 6.02, 1.419], [2.007, 6.02, 1.419], [-2.007, 2.007, 1.419], [-2.007, 8.027, 2.838], [-6.02, 4.013, 2.838], [-6.02, 8.027, 2.838], [2.007, 8.027, 2.838], [-2.007, 4.013, 2.838], [0.0, 4.013, 4.257], [0.0, 8.027, 4.257], [-4.013, 4.013, 4.257], [-4.013, 8.027, 4.257], [0.0, 0.0, 4.257], [-0.006, 5.999, 5.704], [-0.099, 10.035, 5.686], [-3.978, 6.004, 5.647], [-3.861, 10.06, 5.635], [0.06, 2.005, 5.708], [2.152, 5.959, 6.958], [-2.034, 2.206, 7.011], [-2.04, 5.983, 7.134], [-2.01, 9.975, 7.332], [-5.908, 6.038, 7.206], [1.878, 8.1, 8.177], [-2.599, 7.842, 8.643], [-5.238, 8.22, 8.619], [-2.029, 4.086, 8.691], [0.383, 3.23, 9.046], [-5.417, 5.003, 9.504], [-0.553, 9.926, 9.573], [3.74, 7.762, 9.651], [0.358, 6.763, 9.63], [-3.446, 3.873, 11.094], [-4.46, 6.924, 11.106], [1.545, 8.836, 11.134], [-0.493, 4.804, 11.147], [2.541, 5.819, 11.185], [-1.511, 7.895, 11.158], [-2.438, 10.903, 11.218], [0.582, 1.836, 11.213], [0.533, 6.851, 11.972], [-2.48, 5.869, 11.944], [-0.442, 9.879, 12.001], [3.544, 7.856, 11.991], [-5.441, 4.866, 12.021], [-1.466, 2.817, 11.954], [-3.468, 8.903, 11.979], [1.552, 3.851, 11.994], [-3.96, 5.364, 12.867], [2.047, 7.358, 12.877], [-2.957, 2.345, 12.865], [-0.958, 6.351, 12.862], [-6.966, 4.34, 12.918], [-1.953, 9.375, 12.91], [-4.967, 8.374, 12.894], [0.043, 3.35, 12.894], [0.062, 8.365, 13.827], [1.057, 5.361, 13.827], [-1.957, 4.348, 13.808], [-4.956, 3.35, 13.84], [-0.957, 1.333, 13.82], [-3.966, 10.378, 13.835], [-5.962, 6.356, 13.828], [-2.958, 7.366, 13.81], [-0.953, 6.357, 14.707], [0.048, 3.35, 14.719], [-4.962, 8.366, 14.718], [-3.956, 5.363, 14.713], [-2.954, 2.345, 14.71], [2.055, 7.358, 14.712], [-6.968, 4.351, 14.724], [-1.95, 9.371, 14.723], [-2.452, 5.855, 15.62], [-1.452, 2.845, 15.622], [1.556, 3.85, 15.63], [-5.461, 4.856, 15.635], [-0.442, 9.863, 15.631], [0.553, 6.857, 15.626], [3.566, 7.866, 15.634], [-3.456, 8.868, 15.629], [-3.457, 3.852, 16.537], [1.554, 8.859, 16.536], [0.564, 1.847, 16.537], [-2.448, 10.877, 16.542], [-1.448, 7.859, 16.54], [-0.444, 4.856, 16.544], [2.558, 5.856, 16.539], [-4.46, 6.86, 16.542], [-2.454, 5.855, 17.433], [-1.449, 2.844, 17.433], [1.563, 3.849, 17.434], [-5.457, 4.853, 17.437], [-0.443, 9.868, 17.433], [0.556, 6.859, 17.433], [3.567, 7.858, 17.438], [-3.457, 8.867, 17.434], [-3.954, 5.354, 18.357], [-2.948, 2.341, 18.353], [0.056, 3.347, 18.353], [-6.965, 4.35, 18.36], [-1.948, 9.367, 18.357], [-0.949, 6.356, 18.356], [2.066, 7.361, 18.356], [-4.959, 8.367, 18.355], [-4.963, 3.344, 19.253], [0.056, 8.36, 19.25], [-0.937, 1.342, 19.254], [-3.947, 10.362, 19.254], [-2.946, 7.365, 19.256], [-1.94, 4.351, 19.248], [1.053, 5.353, 19.254], [-5.968, 6.355, 19.254], [-3.958, 5.359, 20.162], [-2.952, 2.342, 20.164], [0.058, 3.352, 20.16], [-6.963, 4.347, 20.157], [-1.944, 9.36, 20.164], [-0.948, 6.361, 20.163], [2.069, 7.356, 20.164], [-4.958, 8.366, 20.166], [-5.458, 4.855, 21.071], [-0.44, 9.859, 21.077], [-1.451, 2.852, 21.069], [3.573, 7.858, 21.065], [-3.45, 8.859, 21.083], [-2.457, 5.855, 21.08], [0.56, 6.86, 21.077], [1.563, 3.858, 21.074]]}}, {"contact_face": "(0001)", "contact_strains_percent": [1.7, -5.0], "area_angstrom2": 96.6, "formula": "B96Ge96Nb60", "electron_barrier_eV": 0.45, "hole_barrier_eV": 0.2, "interface_energy_J_per_m2": 1.59, "depth_of_the_deepest_atom_whose_bonding_differs_from_the_bulks_angstrom": 4.4, "k_mesh": [4, 4, 1], "largest_force_eV_per_angstrom": 0.069, "relaxation_settled": true, "thickest_mixed_layer_angstrom": 0.0, "contact_atoms": 156, "contact_atoms_over_3.6_angstrom_from_the_semiconductors": 132, "structure_from_the_learned_potential": {"lattice_angstrom": [[4.013, 8.027, 0.0], [-8.027, 8.027, 0.0], [2.442, -6.49, 37.732]], "species": ["B", "B", "B", "B", "B", "B", "B", "B", "B", "B", "B", "B", "B", "B", "B", "B", "B", "B", "B", "B", "B", "B", "B", "B", "Nb", "Nb", "Nb", "Nb", "Nb", "Nb", "Nb", "Nb", "Nb", "Nb", "Nb", "Nb", "Ge", "Ge", "Ge", "Ge", "Ge", "Ge", "Ge", "Ge", "Ge", "Ge", "Ge", "Ge", "Ge", "Ge", "Ge", "Ge", "Ge", "Ge", "Ge", "Ge", "Ge", "Ge", "Ge", "Ge", "Ge", "Ge", "Ge", "Ge", "Ge", "Ge", "Ge", "Ge", "Ge", "Ge", "Ge", "Ge", "Ge", "Ge", "Ge", "Ge", "Ge", "Ge", "Ge", "Ge", "Ge", "Ge", "Ge", "Ge", "Ge", "Ge", "Ge", "Ge", "Ge", "Ge", "Ge", "Ge", "Ge", "Ge", "Ge", "Ge", "Ge", "Ge", "Ge", "Ge", "Ge", "Ge", "Ge", "Ge", "Ge", "Ge", "Ge", "Ge", "Ge", "Ge", "Ge", "Ge", "Ge", "Ge", "Ge", "Ge", "Ge", "Ge", "Ge", "Ge", "Ge", "Ge", "Ge", "Ge", "Ge", "Ge", "Ge", "Ge", "Ge", "Ge", "Ge", "Ge", "Nb", "Nb", "Nb", "Nb", "Nb", "Nb", "Nb", "Nb", "Nb", "Nb", "Nb", "Nb", "B", "B", "B", "B", "B", "B", "B", "B", "B", "B", "B", "B", "B", "B", "B", "B", "B", "B", "B", "B", "B", "B", "B", "B", "Nb", "Nb", "Nb", "Nb", "Nb", "Nb", "Nb", "Nb", "Nb", "Nb", "Nb", "Nb", "B", "B", "B", "B", "B", "B", "B", "B", "B", "B", "B", "B", "B", "B", "B", "B", "B", "B", "B", "B", "B", "B", "B", "B", "Nb", "Nb", "Nb", "Nb", "Nb", "Nb", "Nb", "Nb", "Nb", "Nb", "Nb", "Nb", "B", "B", "B", "B", "B", "B", "B", "B", "B", "B", "B", "B", "B", "B", "B", "B", "B", "B", "B", "B", "B", "B", "B", "B", "Nb", "Nb", "Nb", "Nb", "Nb", "Nb", "Nb", "Nb", "Nb", "Nb", "Nb", "Nb"], "cartesian_positions_angstrom": [[0.021, 9.378, -14.456], [0.133, 7.572, -14.444], [1.473, 10.271, -14.438], [-2.88, 7.571, -14.432], [-1.539, 10.268, -14.438], [-2.988, 9.36, -14.427], [0.466, 2.228, -14.422], [-4.544, 10.25, -14.415], [-0.986, 1.34, -14.421], [-1.314, 6.673, -14.418], [-1.194, 4.907, -14.414], [3.135, 7.58, -14.411], [-4.22, 4.902, -14.412], [1.69, 6.685, -14.411], [1.807, 4.907, -14.404], [-2.659, 4.012, -14.41], [0.356, 4.022, -14.401], [-5.894, 7.585, -14.398], [-4.333, 6.685, -14.398], [-5.998, 9.348, -14.397], [-3.216, 12.934, -14.393], [-4.657, 12.038, -14.392], [-1.656, 12.042, -14.394], [-3.336, 14.712, -14.382], [-1.416, 8.482, -12.906], [1.55, 8.505, -12.882], [-6.107, 11.122, -12.85], [-1.095, 3.127, -12.828], [-2.762, 5.778, -12.83], [-4.413, 8.477, -12.814], [-1.77, 13.833, -12.801], [-3.09, 11.115, -12.806], [-7.48, 8.48, -12.807], [0.265, 5.814, -12.783], [-0.086, 11.126, -12.805], [-4.801, 13.825, -12.756], [-2.397, 7.309, -10.766], [2.536, 7.511, -10.75], [-5.925, 7.884, -10.727], [-3.219, 12.843, -10.742], [1.72, 4.608, -10.714], [-1.539, 10.006, -10.714], [-1.118, 4.939, -10.704], [-4.406, 4.795, -10.683], [1.573, 10.174, -10.666], [0.482, 2.131, -10.596], [-4.526, 10.224, -10.572], [-2.063, 3.782, -8.723], [-1.998, 8.452, -8.656], [-2.044, 12.864, -8.509], [2.093, 7.27, -8.34], [-5.99, 7.33, -8.352], [1.972, 4.772, -8.278], [0.001, 8.006, -7.226], [-0.027, 12.086, -7.203], [-3.972, 8.066, -7.144], [-0.084, 3.983, -7.157], [-4.001, 12.105, -7.098], [-7.98, 7.944, -7.046], [0.017, 1.996, -5.708], [-0.065, 6.01, -5.71], [0.009, 10.04, -5.758], [-3.958, 6.042, -5.696], [-4.035, 10.063, -5.709], [-4.004, 14.024, -5.589], [-6.02, 6.02, -4.257], [-6.02, 10.033, -4.257], [2.007, 6.02, -4.257], [-2.007, 2.007, -4.257], [-2.007, 6.02, -4.257], [-2.007, 10.033, -4.257], [-6.02, 8.027, -2.838], [-6.02, 12.04, -2.838], [2.007, 8.027, -2.838], [-2.007, 4.013, -2.838], [-2.007, 8.027, -2.838], [-2.007, 12.04, -2.838], [-4.013, 4.013, -1.419], [-4.013, 8.027, -1.419], [-4.013, 12.04, -1.419], [-8.027, 8.027, -1.419], [0.0, 4.013, -1.419], [0.0, 8.027, -1.419], [-4.013, 6.02, 0.0], [-4.013, 10.033, 0.0], [-4.013, 14.047, 0.0], [0.0, 2.007, 0.0], [0.0, 6.02, 0.0], [0.0, 10.033, 0.0], [-2.007, 2.007, 1.419], [-2.007, 6.02, 1.419], [-2.007, 10.033, 1.419], [-6.02, 6.02, 1.419], [-6.02, 10.033, 1.419], [2.007, 6.02, 1.419], [-2.007, 4.013, 2.838], [-2.007, 8.027, 2.838], [-2.007, 12.04, 2.838], [-6.02, 8.027, 2.838], [-6.02, 12.04, 2.838], [2.007, 8.027, 2.838], [-8.027, 8.027, 4.257], [0.0, 4.013, 4.257], [0.0, 8.027, 4.257], [-4.013, 4.013, 4.257], [-4.013, 8.027, 4.257], [-4.013, 12.04, 4.257], [-0.058, 2.008, 5.76], [0.128, 6.016, 5.7], [0.078, 10.07, 5.746], [-4.053, 5.98, 5.616], [-4.109, 10.042, 5.706], [-4.04, 14.042, 5.736], [-2.062, 10.768, 6.939], [-1.964, 13.389, 6.976], [-2.006, 5.912, 6.932], [-6.081, 9.764, 7.255], [2.046, 6.214, 7.36], [-1.99, 2.079, 7.478], [-2.228, 8.253, 7.611], [2.138, 8.114, 9.123], [-6.924, 8.25, 9.234], [-4.198, 13.386, 9.291], [0.438, 10.958, 9.358], [0.806, 5.233, 9.338], [-0.464, 2.938, 9.378], [-5.479, 10.987, 9.346], [-3.936, 8.257, 9.385], [-5.267, 5.696, 9.352], [-0.616, 8.368, 9.429], [-2.594, 10.976, 9.412], [-2.244, 5.555, 9.393], [3.676, 7.321, 11.392], [0.706, 7.308, 11.435], [1.015, 1.976, 11.463], [-5.35, 7.349, 11.462], [-3.684, 4.662, 11.468], [-2.316, 7.336, 11.48], [-1.99, 2.004, 11.492], [-3.998, 10.0, 11.482], [-0.989, 10.025, 11.501], [-0.67, 4.664, 11.504], [-2.66, 12.696, 11.495], [2.353, 4.645, 11.502], [2.132, 8.217, 13.05], [-0.434, 1.079, 13.048], [0.575, 9.111, 13.056], [2.25, 6.443, 13.056], [-6.916, 8.221, 13.052], [-2.785, 14.48, 13.061], [-3.783, 6.451, 13.062], [-0.764, 6.447, 13.065], [-0.872, 8.22, 13.07], [-5.456, 9.117, 13.069], [-2.44, 9.12, 13.074], [-2.114, 3.772, 13.075], [-4.227, 13.583, 13.072], [0.899, 3.762, 13.077], [-2.228, 5.556, 13.074], [-3.895, 8.226, 13.075], [-0.549, 2.866, 13.078], [0.792, 5.549, 13.078], [-1.104, 11.804, 13.082], [0.456, 10.904, 13.082], [-4.113, 11.792, 13.081], [-2.557, 10.904, 13.087], [-5.234, 5.561, 13.082], [-5.567, 10.892, 13.084], [-2.667, 12.691, 14.768], [-0.99, 10.009, 14.762], [0.685, 7.332, 14.754], [2.35, 4.66, 14.764], [-4.005, 10.008, 14.768], [-2.329, 7.335, 14.758], [-0.661, 4.66, 14.763], [1.01, 1.976, 14.761], [-5.346, 7.338, 14.762], [-3.67, 4.662, 14.767], [-1.995, 1.977, 14.757], [3.686, 7.335, 14.758], [-1.102, 11.796, 16.481], [0.572, 9.119, 16.479], [2.242, 6.445, 16.48], [-4.113, 11.796, 16.482], [-2.438, 9.119, 16.48], [-0.766, 6.445, 16.478], [0.904, 3.768, 16.48], [-5.451, 9.12, 16.482], [-3.777, 6.446, 16.479], [-2.104, 3.768, 16.479], [-0.434, 1.092, 16.481], [-2.775, 14.473, 16.482], [-5.234, 5.55, 16.481], [0.452, 10.898, 16.479], [2.123, 8.222, 16.48], [-4.232, 13.576, 16.482], [-2.558, 10.899, 16.48], [-0.885, 8.223, 16.478], [0.786, 5.548, 16.48], [-5.57, 10.899, 16.481], [-3.896, 8.223, 16.48], [-2.223, 5.549, 16.48], [-0.553, 2.871, 16.48], [-6.908, 8.223, 16.481], [-2.665, 12.686, 18.191], [-0.992, 10.01, 18.191], [0.678, 7.335, 18.193], [2.35, 4.661, 18.194], [-4.002, 10.01, 18.189], [-2.33, 7.335, 18.191], [-0.66, 4.66, 18.194], [1.012, 1.983, 18.192], [-5.34, 7.335, 18.194], [-3.668, 4.659, 18.19], [-1.998, 1.983, 18.193], [3.687, 7.335, 18.194], [-1.098, 11.794, 19.91], [0.569, 9.119, 19.911], [2.24, 6.447, 19.908], [-4.109, 11.796, 19.905], [-2.436, 9.119, 19.909], [-0.768, 6.446, 19.912], [0.903, 3.77, 19.906], [-5.448, 9.119, 19.906], [-3.773, 6.443, 19.91], [-2.106, 3.769, 19.911], [-0.435, 1.092, 19.907], [-2.772, 14.471, 19.906], [-5.23, 5.546, 19.906], [0.451, 10.898, 19.911], [2.121, 8.223, 19.912], [-4.23, 13.575, 19.904], [-2.555, 10.898, 19.906], [-0.886, 8.223, 19.912], [0.784, 5.55, 19.909], [-5.567, 10.899, 19.904], [-3.893, 8.222, 19.907], [-2.224, 5.548, 19.91], [-0.554, 2.872, 19.908], [-6.906, 8.223, 19.907], [-2.662, 12.692, 21.619], [-0.992, 10.005, 21.632], [0.674, 7.336, 21.639], [2.351, 4.666, 21.614], [-3.999, 10.009, 21.622], [-2.33, 7.333, 21.635], [-0.658, 4.663, 21.627], [1.012, 1.982, 21.614], [-5.336, 7.331, 21.618], [-3.665, 4.659, 21.631], [-1.999, 1.98, 21.627], [3.688, 7.329, 21.624]]}, "structure_relaxed_in_r2scan": {"lattice_angstrom": [[4.013, 8.027, 0.0], [-8.027, 8.027, 0.0], [2.31, -6.536, 37.637]], "species": ["B", "B", "B", "B", "B", "B", "B", "B", "B", "B", "B", "B", "B", "B", "B", "B", "B", "B", "B", "B", "B", "B", "B", "B", "Nb", "Nb", "Nb", "Nb", "Nb", "Nb", "Nb", "Nb", "Nb", "Nb", "Nb", "Nb", "Ge", "Ge", "Ge", "Ge", "Ge", "Ge", "Ge", "Ge", "Ge", "Ge", "Ge", "Ge", "Ge", "Ge", "Ge", "Ge", "Ge", "Ge", "Ge", "Ge", "Ge", "Ge", "Ge", "Ge", "Ge", "Ge", "Ge", "Ge", "Ge", "Ge", "Ge", "Ge", "Ge", "Ge", "Ge", "Ge", "Ge", "Ge", "Ge", "Ge", "Ge", "Ge", "Ge", "Ge", "Ge", "Ge", "Ge", "Ge", "Ge", "Ge", "Ge", "Ge", "Ge", "Ge", "Ge", "Ge", "Ge", "Ge", "Ge", "Ge", "Ge", "Ge", "Ge", "Ge", "Ge", "Ge", "Ge", "Ge", "Ge", "Ge", "Ge", "Ge", "Ge", "Ge", "Ge", "Ge", "Ge", "Ge", "Ge", "Ge", "Ge", "Ge", "Ge", "Ge", "Ge", "Ge", "Ge", "Ge", "Ge", "Ge", "Ge", "Ge", "Ge", "Ge", "Ge", "Ge", "Nb", "Nb", "Nb", "Nb", "Nb", "Nb", "Nb", "Nb", "Nb", "Nb", "Nb", "Nb", "B", "B", "B", "B", "B", "B", "B", "B", "B", "B", "B", "B", "B", "B", "B", "B", "B", "B", "B", "B", "B", "B", "B", "B", "Nb", "Nb", "Nb", "Nb", "Nb", "Nb", "Nb", "Nb", "Nb", "Nb", "Nb", "Nb", "B", "B", "B", "B", "B", "B", "B", "B", "B", "B", "B", "B", "B", "B", "B", "B", "B", "B", "B", "B", "B", "B", "B", "B", "Nb", "Nb", "Nb", "Nb", "Nb", "Nb", "Nb", "Nb", "Nb", "Nb", "Nb", "Nb", "B", "B", "B", "B", "B", "B", "B", "B", "B", "B", "B", "B", "B", "B", "B", "B", "B", "B", "B", "B", "B", "B", "B", "B", "Nb", "Nb", "Nb", "Nb", "Nb", "Nb", "Nb", "Nb", "Nb", "Nb", "Nb", "Nb"], "cartesian_positions_angstrom": [[0.179, 9.414, -14.442], [0.293, 7.618, -14.415], [1.621, 10.313, -14.42], [-2.724, 7.612, -14.43], [-1.381, 10.302, -14.418], [-2.828, 9.387, -14.429], [0.618, 2.269, -14.428], [-4.394, 10.282, -14.422], [-0.827, 1.376, -14.435], [-1.151, 6.718, -14.418], [-1.043, 4.951, -14.421], [3.29, 7.615, -14.402], [-4.069, 4.939, -14.429], [1.849, 6.719, -14.396], [1.961, 4.948, -14.389], [-2.502, 4.043, -14.413], [0.515, 4.056, -14.413], [-5.742, 7.617, -14.413], [-4.176, 6.72, -14.417], [-5.838, 9.38, -14.429], [-3.068, 12.967, -14.411], [-4.505, 12.07, -14.406], [-1.498, 12.07, -14.402], [-3.181, 14.737, -14.4], [-1.269, 8.511, -12.871], [1.719, 8.548, -12.844], [-5.958, 11.155, -12.82], [-0.939, 3.167, -12.812], [-2.613, 5.819, -12.849], [-4.276, 8.502, -12.776], [-1.625, 13.862, -12.809], [-2.951, 11.15, -12.801], [-7.29, 8.519, -12.816], [0.414, 5.843, -12.729], [0.058, 11.183, -12.733], [-4.638, 13.849, -12.708], [-2.236, 7.332, -10.729], [2.15, 7.301, -10.712], [-5.855, 7.726, -10.733], [-3.064, 12.827, -10.707], [1.807, 4.532, -10.651], [-1.472, 10.05, -10.679], [-1.108, 4.926, -10.689], [-4.202, 5.111, -10.625], [1.674, 10.264, -10.655], [0.474, 2.026, -10.584], [-4.435, 10.2, -10.548], [-2.024, 3.787, -8.655], [-2.014, 8.444, -8.596], [-2.033, 12.845, -8.422], [2.01, 7.21, -8.294], [-5.988, 7.329, -8.337], [1.982, 4.704, -8.223], [-0.027, 7.999, -7.157], [-0.007, 12.07, -7.175], [-3.992, 8.067, -7.117], [-0.063, 3.957, -7.113], [-3.98, 12.098, -7.064], [-8.014, 7.946, -7.095], [0.008, 1.965, -5.699], [-0.072, 5.993, -5.683], [0.003, 10.04, -5.721], [-3.962, 6.034, -5.687], [-4.034, 10.06, -5.688], [-4.011, 14.041, -5.592], [-6.02, 6.02, -4.257], [-6.02, 10.033, -4.257], [2.007, 6.02, -4.257], [-2.007, 2.007, -4.257], [-2.007, 6.02, -4.257], [-2.007, 10.033, -4.257], [-6.02, 8.027, -2.838], [-6.02, 12.04, -2.838], [2.007, 8.027, -2.838], [-2.007, 4.013, -2.838], [-2.007, 8.027, -2.838], [-2.007, 12.04, -2.838], [-4.013, 4.013, -1.419], [-4.013, 8.027, -1.419], [-4.013, 12.04, -1.419], [-8.027, 8.027, -1.419], [0.0, 4.013, -1.419], [0.0, 8.027, -1.419], [-4.013, 6.02, 0.0], [-4.013, 10.033, 0.0], [-4.013, 14.047, 0.0], [0.0, 2.007, 0.0], [0.0, 6.02, 0.0], [0.0, 10.033, 0.0], [-2.007, 2.007, 1.419], [-2.007, 6.02, 1.419], [-2.007, 10.033, 1.419], [-6.02, 6.02, 1.419], [-6.02, 10.033, 1.419], [2.007, 6.02, 1.419], [-2.007, 4.013, 2.838], [-2.007, 8.027, 2.838], [-2.007, 12.04, 2.838], [-6.02, 8.027, 2.838], [-6.02, 12.04, 2.838], [2.007, 8.027, 2.838], [-8.027, 8.027, 4.257], [0.0, 4.013, 4.257], [0.0, 8.027, 4.257], [-4.013, 4.013, 4.257], [-4.013, 8.027, 4.257], [-4.013, 12.04, 4.257], [-0.07, 2.016, 5.735], [0.095, 6.018, 5.691], [0.034, 10.07, 5.739], [-4.056, 5.98, 5.624], [-4.071, 10.048, 5.723], [-4.056, 14.042, 5.72], [-2.055, 10.869, 6.955], [-1.988, 13.438, 6.978], [-2.011, 5.877, 6.946], [-6.083, 9.893, 7.227], [2.012, 6.173, 7.287], [-2.03, 1.994, 7.357], [-2.207, 8.255, 7.548], [2.125, 8.039, 9.018], [-6.934, 8.474, 9.26], [-4.157, 13.376, 9.274], [0.59, 10.901, 9.364], [0.841, 5.112, 9.31], [-0.504, 2.798, 9.351], [-5.392, 10.997, 9.352], [-3.859, 8.192, 9.385], [-5.268, 5.686, 9.347], [-0.581, 8.356, 9.408], [-2.408, 10.926, 9.432], [-2.142, 5.59, 9.376], [3.695, 7.304, 11.338], [0.73, 7.3, 11.434], [1.039, 1.98, 11.505], [-5.335, 7.354, 11.451], [-3.656, 4.658, 11.422], [-2.287, 7.32, 11.48], [-1.958, 1.99, 11.499], [-3.962, 9.988, 11.46], [-0.949, 9.994, 11.508], [-0.642, 4.632, 11.485], [-2.628, 12.679, 11.487], [2.381, 4.631, 11.495], [2.162, 8.195, 13.053], [-0.411, 1.067, 13.076], [0.599, 9.093, 13.086], [2.275, 6.431, 13.064], [-6.894, 8.208, 13.057], [-2.764, 14.468, 13.068], [-3.764, 6.44, 13.074], [-0.74, 6.425, 13.082], [-0.844, 8.199, 13.087], [-5.433, 9.109, 13.083], [-2.415, 9.106, 13.092], [-2.092, 3.758, 13.093], [-4.199, 13.568, 13.076], [0.92, 3.758, 13.092], [-2.2, 5.533, 13.074], [-3.87, 8.212, 13.08], [-0.521, 2.852, 13.103], [0.819, 5.532, 13.078], [-1.078, 11.793, 13.084], [0.482, 10.887, 13.093], [-4.086, 11.781, 13.086], [-2.528, 10.887, 13.097], [-5.21, 5.548, 13.078], [-5.534, 10.885, 13.107], [-2.64, 12.674, 14.796], [-0.967, 9.994, 14.797], [0.71, 7.314, 14.788], [2.374, 4.646, 14.796], [-3.977, 9.994, 14.794], [-2.308, 7.321, 14.776], [-0.638, 4.644, 14.791], [1.033, 1.972, 14.796], [-5.323, 7.324, 14.783], [-3.651, 4.653, 14.791], [-1.975, 1.965, 14.794], [3.709, 7.32, 14.792], [-1.078, 11.78, 16.462], [0.596, 9.103, 16.464], [2.268, 6.427, 16.461], [-4.087, 11.782, 16.464], [-2.414, 9.104, 16.463], [-0.744, 6.428, 16.454], [0.93, 3.752, 16.461], [-5.425, 9.106, 16.462], [-3.753, 6.431, 16.455], [-2.08, 3.752, 16.46], [-0.409, 1.078, 16.463], [-2.749, 14.458, 16.458], [-5.213, 5.542, 16.464], [0.476, 10.888, 16.465], [2.146, 8.213, 16.461], [-4.208, 13.565, 16.462], [-2.535, 10.89, 16.463], [-0.864, 8.211, 16.46], [0.809, 5.536, 16.465], [-5.547, 10.89, 16.463], [-3.874, 8.213, 16.459], [-2.201, 5.538, 16.459], [-0.53, 2.861, 16.467], [-6.884, 8.214, 16.456], [-2.643, 12.673, 18.154], [-0.971, 9.996, 18.153], [0.702, 7.324, 18.141], [2.372, 4.648, 18.151], [-3.981, 9.997, 18.149], [-2.306, 7.317, 18.147], [-0.636, 4.645, 18.158], [1.038, 1.969, 18.152], [-5.316, 7.318, 18.15], [-3.65, 4.648, 18.154], [-1.973, 1.971, 18.155], [3.713, 7.323, 18.142], [-1.077, 11.783, 19.838], [0.59, 9.103, 19.841], [2.265, 6.434, 19.839], [-4.086, 11.784, 19.84], [-2.416, 9.106, 19.839], [-0.745, 6.432, 19.842], [0.929, 3.756, 19.838], [-5.423, 9.106, 19.836], [-3.753, 6.432, 19.844], [-2.082, 3.755, 19.839], [-0.408, 1.075, 19.837], [-2.751, 14.46, 19.839], [-5.209, 5.539, 19.845], [0.473, 10.888, 19.841], [2.145, 8.21, 19.836], [-4.209, 13.568, 19.839], [-2.533, 10.89, 19.837], [-0.865, 8.211, 19.84], [0.808, 5.54, 19.84], [-5.545, 10.89, 19.834], [-3.872, 8.215, 19.838], [-2.2, 5.535, 19.842], [-0.528, 2.861, 19.842], [-6.882, 8.212, 19.835], [-2.638, 12.678, 21.512], [-0.978, 9.999, 21.504], [0.693, 7.323, 21.509], [2.376, 4.653, 21.504], [-3.98, 10.004, 21.492], [-2.31, 7.32, 21.513], [-0.638, 4.647, 21.505], [1.043, 1.968, 21.491], [-5.313, 7.328, 21.503], [-3.643, 4.645, 21.521], [-1.971, 1.962, 21.496], [3.71, 7.323, 21.506]]}}, {"contact_face": "(0001)", "contact_strains_percent": [5.6, 1.7], "area_angstrom2": 80.5, "formula": "B72Ge73Nb45", "electron_barrier_eV": 0.64, "hole_barrier_eV": 0.02, "interface_energy_J_per_m2": 1.42, "depth_of_the_deepest_atom_whose_bonding_differs_from_the_bulks_angstrom": 4.2, "k_mesh": [6, 2, 1], "largest_force_eV_per_angstrom": 0.094, "relaxation_settled": true, "thickest_mixed_layer_angstrom": 0.0, "contact_atoms": 117, "contact_atoms_over_3.6_angstrom_from_the_semiconductors": 87, "structure_from_the_learned_potential": {"lattice_angstrom": [[4.013, 4.013, 0.0], [-12.04, 8.027, 0.0], [-1.259, -2.187, 35.2]], "species": ["Nb", "Nb", "Nb", "Nb", "Nb", "Nb", "Nb", "Nb", "Nb", "B", "B", "B", "B", "B", "B", "B", "B", "B", "B", "B", "B", "B", "B", "B", "B", "B", "B", "Nb", "Nb", "Nb", "Nb", "Nb", "Nb", "Nb", "Nb", "Nb", "Ge", "Ge", "Ge", "Ge", "Ge", "Ge", "Ge", "Ge", "Ge", "Ge", "Ge", "Ge", "Ge", "Ge", "Ge", "Ge", "Ge", "Ge", "Ge", "Ge", "Ge", "Ge", "Ge", "Ge", "Ge", "Ge", "Ge", "Ge", "Ge", "Ge", "Ge", "Ge", "Ge", "Ge", "Ge", "Ge", "Ge", "Ge", "Ge", "Ge", "Ge", "Ge", "Ge", "Ge", "Ge", "Ge", "Ge", "Ge", "Ge", "Ge", "Ge", "Ge", "Ge", "Ge", "Ge", "Ge", "Ge", "Ge", "Ge", "Ge", "Ge", "Ge", "Ge", "Ge", "Ge", "Ge", "Ge", "Ge", "Ge", "Ge", "Ge", "Ge", "Ge", "Nb", "Nb", "Nb", "Nb", "Nb", "Nb", "Nb", "Nb", "Nb", "B", "B", "B", "B", "B", "B", "B", "B", "B", "B", "B", "B", "B", "B", "B", "B", "B", "B", "Nb", "Nb", "Nb", "Nb", "Nb", "Nb", "Nb", "Nb", "Nb", "B", "B", "B", "B", "B", "B", "B", "B", "B", "B", "B", "B", "B", "B", "B", "B", "B", "B", "Nb", "Nb", "Nb", "Nb", "Nb", "Nb", "Nb", "Nb", "Nb", "B", "B", "B", "B", "B", "B", "B", "B", "B", "B", "B", "B", "B", "B", "B", "B", "B", "B"], "cartesian_positions_angstrom": [[-1.306, 5.057, -14.321], [-2.198, 1.932, -14.323], [-8.887, 8.621, -14.313], [0.92, 2.827, -14.321], [-7.997, 11.745, -14.319], [-4.436, 4.169, -14.305], [-5.763, 9.506, -14.297], [-6.664, 6.39, -14.286], [-3.545, 7.286, -14.288], [0.037, 6.39, -12.693], [-0.865, 3.262, -12.691], [-7.549, 9.958, -12.685], [-10.684, 9.071, -12.683], [2.246, 4.15, -12.681], [0.49, 4.608, -12.677], [-3.1, 5.499, -12.672], [-8.447, 6.828, -12.652], [-9.342, 10.421, -12.673], [-0.413, 1.497, -12.674], [-2.632, 3.719, -12.665], [-1.759, 6.85, -12.658], [-10.22, 7.287, -12.652], [-7.098, 8.166, -12.64], [-6.234, 4.608, -12.636], [-5.332, 7.706, -12.625], [-3.984, 9.062, -12.62], [-4.89, 5.956, -12.619], [-1.276, 5.063, -11.185], [-8.886, 8.664, -11.178], [-4.422, 4.154, -11.179], [-8.003, 11.75, -11.192], [-2.186, 1.916, -11.156], [-5.772, 9.497, -11.129], [0.901, 2.815, -11.126], [-3.515, 7.248, -11.107], [-6.697, 6.383, -11.057], [0.12, 6.4, -9.178], [-10.63, 9.078, -9.145], [-2.953, 5.434, -9.149], [-1.15, 3.386, -9.113], [-7.48, 10.044, -9.129], [-8.862, 7.022, -9.104], [-6.189, 4.611, -8.932], [1.987, 4.123, -8.903], [-5.795, 7.754, -8.86], [-4.187, 4.16, -7.322], [4.009, 4.04, -7.316], [-3.948, 8.062, -7.216], [-7.727, 7.945, -7.119], [0.141, 4.013, -7.1], [0.013, 1.984, -5.686], [-8.008, 5.985, -5.656], [-8.032, 10.045, -5.736], [-0.022, 6.114, -5.717], [-4.012, 6.079, -5.691], [-6.02, 10.033, -4.257], [-2.007, 6.02, -4.257], [-6.02, 6.02, -4.257], [2.007, 2.007, -4.257], [-2.007, 2.007, -4.257], [-10.033, 8.027, -2.838], [-2.007, 8.027, -2.838], [-6.02, 8.027, -2.838], [2.007, 4.013, -2.838], [-2.007, 4.013, -2.838], [-4.013, 8.027, -1.419], [0.0, 4.013, -1.419], [-4.013, 4.013, -1.419], [-8.027, 8.027, -1.419], [4.013, 4.013, -1.419], [-8.027, 6.02, 0.0], [0.0, 6.02, 0.0], [-4.013, 6.02, 0.0], [-8.027, 10.033, 0.0], [0.0, 2.007, 0.0], [-2.007, 6.02, 1.419], [2.007, 2.007, 1.419], [-2.007, 2.007, 1.419], [-6.02, 6.02, 1.419], [-6.02, 10.033, 1.419], [-2.007, 8.027, 2.838], [2.007, 4.013, 2.838], [-2.007, 4.013, 2.838], [-6.02, 8.027, 2.838], [-10.033, 8.027, 2.838], [0.0, 4.013, 4.257], [-8.027, 8.027, 4.257], [4.013, 4.013, 4.257], [-4.013, 4.013, 4.257], [-4.013, 8.027, 4.257], [0.001, 6.024, 5.738], [-8.078, 10.032, 5.689], [0.043, 1.987, 5.658], [-3.99, 6.008, 5.681], [-8.106, 6.042, 5.72], [-6.01, 5.864, 7.106], [-1.919, 1.686, 7.123], [-10.057, 9.953, 7.213], [-2.035, 6.019, 7.295], [-6.154, 10.188, 7.307], [2.302, 3.761, 8.866], [-6.109, 4.006, 8.904], [-10.613, 8.168, 8.923], [-0.984, 2.844, 9.091], [0.018, 5.467, 9.129], [-5.371, 7.166, 9.106], [-8.382, 5.904, 9.174], [-7.417, 8.962, 9.147], [-3.026, 4.608, 9.142], [-0.333, 0.67, 11.057], [-9.227, 9.531, 11.107], [-4.793, 5.113, 11.124], [0.566, 3.756, 11.131], [-3.893, 8.201, 11.155], [-1.687, 5.992, 11.191], [-6.133, 10.437, 11.18], [-2.614, 2.86, 11.178], [-7.039, 7.289, 11.187], [-7.936, 10.902, 12.621], [0.997, 1.968, 12.622], [2.356, 3.317, 12.627], [-10.6, 8.233, 12.638], [1.895, 5.084, 12.64], [-1.239, 4.193, 12.653], [-8.828, 7.772, 12.659], [-5.697, 8.645, 12.666], [-3.477, 6.426, 12.674], [-4.373, 3.316, 12.674], [-0.78, 2.418, 12.654], [-7.476, 9.112, 12.674], [-6.587, 5.523, 12.678], [-2.115, 7.78, 12.682], [-3.022, 4.657, 12.683], [0.105, 5.532, 12.686], [-5.238, 6.876, 12.692], [-8.367, 5.974, 12.694], [-9.26, 9.56, 14.287], [-0.338, 0.639, 14.284], [0.56, 3.75, 14.296], [-6.144, 10.451, 14.304], [-1.679, 5.986, 14.317], [-4.801, 5.096, 14.319], [-2.569, 2.862, 14.311], [-3.906, 8.212, 14.322], [-7.031, 7.322, 14.321], [0.112, 5.542, 15.953], [-0.779, 2.422, 15.946], [-2.119, 7.774, 15.964], [-3.01, 4.651, 15.959], [-8.366, 5.992, 15.959], [-5.242, 6.883, 15.964], [-10.592, 8.223, 15.945], [-7.473, 9.114, 15.952], [2.343, 3.316, 15.944], [-1.235, 4.196, 15.953], [1.886, 5.088, 15.948], [-3.468, 6.426, 15.965], [-4.359, 3.304, 15.961], [-5.7, 8.659, 15.96], [-6.591, 5.535, 15.966], [-7.928, 10.888, 15.946], [-8.821, 7.768, 15.953], [0.994, 1.967, 15.945], [-1.678, 5.989, 17.605], [-2.568, 2.867, 17.598], [-3.908, 8.217, 17.608], [-4.8, 5.096, 17.606], [-6.136, 10.448, 17.6], [-7.028, 7.325, 17.605], [-0.337, 0.637, 17.593], [-9.256, 9.556, 17.595], [0.555, 3.758, 17.594], [0.109, 5.548, 19.243], [-0.78, 2.426, 19.235], [-2.121, 7.777, 19.256], [-3.013, 4.657, 19.249], [-8.36, 5.989, 19.252], [-5.24, 6.883, 19.256], [-10.588, 8.221, 19.239], [-7.467, 9.11, 19.247], [2.343, 3.317, 19.236], [-1.238, 4.202, 19.243], [1.884, 5.092, 19.237], [-3.469, 6.429, 19.257], [-4.361, 3.31, 19.251], [-5.696, 8.656, 19.254], [-6.59, 5.535, 19.257], [-7.923, 10.887, 19.241], [-8.815, 7.764, 19.247], [0.994, 1.969, 19.237]]}, "structure_relaxed_in_r2scan": {"lattice_angstrom": [[4.013, 4.013, 0.0], [-12.04, 8.027, 0.0], [-1.261, -2.164, 35.102]], "species": ["Nb", "Nb", "Nb", "Nb", "Nb", "Nb", "Nb", "Nb", "Nb", "B", "B", "B", "B", "B", "B", "B", "B", "B", "B", "B", "B", "B", "B", "B", "B", "B", "B", "Nb", "Nb", "Nb", "Nb", "Nb", "Nb", "Nb", "Nb", "Nb", "Ge", "Ge", "Ge", "Ge", "Ge", "Ge", "Ge", "Ge", "Ge", "Ge", "Ge", "Ge", "Ge", "Ge", "Ge", "Ge", "Ge", "Ge", "Ge", "Ge", "Ge", "Ge", "Ge", "Ge", "Ge", "Ge", "Ge", "Ge", "Ge", "Ge", "Ge", "Ge", "Ge", "Ge", "Ge", "Ge", "Ge", "Ge", "Ge", "Ge", "Ge", "Ge", "Ge", "Ge", "Ge", "Ge", "Ge", "Ge", "Ge", "Ge", "Ge", "Ge", "Ge", "Ge", "Ge", "Ge", "Ge", "Ge", "Ge", "Ge", "Ge", "Ge", "Ge", "Ge", "Ge", "Ge", "Ge", "Ge", "Ge", "Ge", "Ge", "Ge", "Ge", "Nb", "Nb", "Nb", "Nb", "Nb", "Nb", "Nb", "Nb", "Nb", "B", "B", "B", "B", "B", "B", "B", "B", "B", "B", "B", "B", "B", "B", "B", "B", "B", "B", "Nb", "Nb", "Nb", "Nb", "Nb", "Nb", "Nb", "Nb", "Nb", "B", "B", "B", "B", "B", "B", "B", "B", "B", "B", "B", "B", "B", "B", "B", "B", "B", "B", "Nb", "Nb", "Nb", "Nb", "Nb", "Nb", "Nb", "Nb", "Nb", "B", "B", "B", "B", "B", "B", "B", "B", "B", "B", "B", "B", "B", "B", "B", "B", "B", "B"], "cartesian_positions_angstrom": [[-1.303, 5.017, -14.338], [-2.189, 1.901, -14.344], [-8.879, 8.583, -14.326], [0.916, 2.796, -14.328], [-7.991, 11.714, -14.337], [-4.422, 4.136, -14.308], [-5.755, 9.476, -14.314], [-6.65, 6.359, -14.288], [-3.547, 7.252, -14.296], [0.032, 6.338, -12.691], [-0.87, 3.216, -12.684], [-7.551, 9.911, -12.695], [-10.685, 9.03, -12.698], [2.241, 4.116, -12.68], [0.508, 4.585, -12.661], [-3.099, 5.46, -12.689], [-8.447, 6.781, -12.647], [-9.327, 10.396, -12.679], [-0.398, 1.477, -12.671], [-2.617, 3.694, -12.676], [-1.74, 6.82, -12.665], [-10.204, 7.255, -12.673], [-7.079, 8.146, -12.628], [-6.239, 4.57, -12.637], [-5.325, 7.678, -12.605], [-3.965, 9.042, -12.6], [-4.869, 5.943, -12.62], [-1.288, 5.017, -11.228], [-8.897, 8.615, -11.228], [-4.416, 4.128, -11.234], [-7.986, 11.714, -11.248], [-2.191, 1.89, -11.159], [-5.784, 9.471, -11.132], [0.917, 2.771, -11.118], [-3.492, 7.206, -11.134], [-6.683, 6.351, -11.047], [0.015, 6.353, -9.174], [-10.704, 8.939, -9.186], [-3.038, 5.315, -9.189], [-1.089, 3.361, -9.148], [-7.627, 10.01, -9.184], [-8.755, 6.984, -9.142], [-6.165, 4.522, -8.956], [1.992, 4.131, -8.87], [-5.831, 7.818, -8.851], [-4.208, 4.112, -7.252], [3.974, 4.118, -7.258], [-3.956, 8.061, -7.212], [-7.72, 7.94, -7.104], [0.15, 4.037, -7.11], [0.01, 2.026, -5.663], [-8.006, 5.981, -5.651], [-8.027, 10.052, -5.756], [-0.024, 6.096, -5.695], [-4.013, 6.074, -5.696], [-6.02, 10.033, -4.257], [-2.007, 6.02, -4.257], [-6.02, 6.02, -4.257], [2.007, 2.007, -4.257], [-2.007, 2.007, -4.257], [-10.033, 8.027, -2.838], [-2.007, 8.027, -2.838], [-6.02, 8.027, -2.838], [2.007, 4.013, -2.838], [-2.007, 4.013, -2.838], [-4.013, 8.027, -1.419], [0.0, 4.013, -1.419], [-4.013, 4.013, -1.419], [-8.027, 8.027, -1.419], [4.013, 4.013, -1.419], [-8.027, 6.02, 0.0], [0.0, 6.02, 0.0], [-4.013, 6.02, 0.0], [-8.027, 10.033, 0.0], [0.0, 2.007, 0.0], [-2.007, 6.02, 1.419], [2.007, 2.007, 1.419], [-2.007, 2.007, 1.419], [-6.02, 6.02, 1.419], [-6.02, 10.033, 1.419], [-2.007, 8.027, 2.838], [2.007, 4.013, 2.838], [-2.007, 4.013, 2.838], [-6.02, 8.027, 2.838], [-10.033, 8.027, 2.838], [0.0, 4.013, 4.257], [-8.027, 8.027, 4.257], [4.013, 4.013, 4.257], [-4.013, 4.013, 4.257], [-4.013, 8.027, 4.257], [-0.011, 6.021, 5.758], [-8.075, 10.034, 5.699], [0.043, 1.986, 5.653], [-4.027, 6.009, 5.67], [-8.098, 6.042, 5.699], [-6.039, 5.871, 7.122], [-1.912, 1.707, 7.112], [-10.062, 9.975, 7.214], [-2.103, 6.054, 7.272], [-6.113, 10.233, 7.256], [2.238, 3.824, 8.861], [-6.144, 4.026, 8.883], [-10.528, 8.176, 8.974], [-0.942, 2.749, 9.149], [0.038, 5.612, 9.194], [-5.336, 7.105, 9.16], [-8.359, 6.039, 9.185], [-7.299, 9.05, 9.198], [-2.921, 4.676, 9.195], [-0.319, 0.668, 11.056], [-9.202, 9.51, 11.142], [-4.768, 5.103, 11.123], [0.578, 3.778, 11.146], [-3.884, 8.219, 11.168], [-1.669, 5.979, 11.255], [-6.124, 10.438, 11.246], [-2.582, 2.875, 11.234], [-7.006, 7.309, 11.24], [-7.937, 10.89, 12.632], [1.005, 1.958, 12.616], [2.37, 3.316, 12.617], [-10.576, 8.245, 12.653], [1.901, 5.074, 12.638], [-1.223, 4.183, 12.681], [-8.812, 7.762, 12.677], [-5.686, 8.637, 12.689], [-3.472, 6.42, 12.679], [-4.362, 3.308, 12.688], [-0.747, 2.426, 12.659], [-7.452, 9.117, 12.7], [-6.578, 5.512, 12.674], [-2.096, 7.792, 12.689], [-2.996, 4.664, 12.71], [0.137, 5.546, 12.704], [-5.207, 6.888, 12.694], [-8.33, 5.987, 12.706], [-9.241, 9.57, 14.308], [-0.331, 0.629, 14.301], [0.572, 3.751, 14.329], [-6.132, 10.446, 14.32], [-1.665, 5.983, 14.342], [-4.789, 5.103, 14.342], [-2.554, 2.861, 14.334], [-3.898, 8.214, 14.359], [-7.009, 7.322, 14.351], [0.13, 5.547, 15.931], [-0.759, 2.424, 15.922], [-2.097, 7.778, 15.936], [-2.994, 4.652, 15.934], [-8.348, 5.998, 15.937], [-5.221, 6.889, 15.945], [-10.572, 8.225, 15.915], [-7.457, 9.117, 15.932], [2.364, 3.32, 15.916], [-1.232, 4.185, 15.935], [1.891, 5.081, 15.922], [-3.463, 6.413, 15.942], [-4.354, 3.297, 15.932], [-5.697, 8.653, 15.94], [-6.586, 5.528, 15.939], [-7.922, 10.876, 15.925], [-8.819, 7.757, 15.926], [0.995, 1.953, 15.919], [-1.67, 5.984, 17.555], [-2.56, 2.856, 17.557], [-3.902, 8.214, 17.563], [-4.792, 5.09, 17.563], [-6.126, 10.439, 17.563], [-7.014, 7.316, 17.566], [-0.335, 0.628, 17.547], [-9.248, 9.55, 17.552], [0.565, 3.754, 17.548], [0.122, 5.548, 19.176], [-0.764, 2.426, 19.173], [-2.103, 7.777, 19.189], [-2.997, 4.659, 19.185], [-8.345, 5.989, 19.188], [-5.218, 6.884, 19.195], [-10.576, 8.22, 19.177], [-7.453, 9.11, 19.18], [2.359, 3.314, 19.17], [-1.236, 4.19, 19.178], [1.882, 5.075, 19.171], [-3.467, 6.414, 19.201], [-4.358, 3.299, 19.18], [-5.694, 8.642, 19.193], [-6.59, 5.516, 19.199], [-7.922, 10.875, 19.18], [-8.814, 7.753, 19.178], [0.993, 1.952, 19.178]]}}, {"contact_face": "(10-11)", "contact_strains_percent": [5.0, -3.6], "area_angstrom2": 80.5, "formula": "B71Ge91Nb36", "electron_barrier_eV": 0.53, "hole_barrier_eV": 0.12, "interface_energy_J_per_m2": 1.81, "k_mesh": [4, 4, 1], "largest_force_eV_per_angstrom": 0.11, "relaxation_settled": true, "thickest_mixed_layer_angstrom": 0.0, "contact_atoms": 107, "contact_atoms_over_3.6_angstrom_from_the_semiconductors": 69, "structure_from_the_learned_potential": {"lattice_angstrom": [[4.013, 8.027, 0.0], [-8.027, 4.013, 0.0], [-0.888, 0.104, 39.142]], "species": ["B", "B", "B", "B", "B", "B", "Nb", "Nb", "Nb", "Nb", "Nb", "Nb", "B", "B", "B", "B", "B", "B", "B", "B", "B", "B", "B", "B", "Nb", "Nb", "Nb", "Nb", "Nb", "Nb", "B", "B", "B", "B", "B", "Ge", "Ge", "Ge", "Ge", "Ge", "Ge", "Ge", "Ge", "Ge", "Ge", "Ge", "Ge", "Ge", "Ge", "Ge", "Ge", "Ge", "Ge", "Ge", "Ge", "Ge", "Ge", "Ge", "Ge", "Ge", "Ge", "Ge", "Ge", "Ge", "Ge", "Ge", "Ge", "Ge", "Ge", "Ge", "Ge", "Ge", "Ge", "Ge", "Ge", "Ge", "Ge", "Ge", "Ge", "Ge", "Ge", "Ge", "Ge", "Ge", "Ge", "Ge", "Ge", "Ge", "Ge", "Ge", "Ge", "Ge", "Ge", "Ge", "Ge", "Ge", "Ge", "Ge", "Ge", "Ge", "Ge", "Ge", "Ge", "Ge", "Ge", "Ge", "Ge", "Ge", "Ge", "Ge", "Ge", "Ge", "Ge", "Ge", "Ge", "Ge", "Ge", "Ge", "Ge", "Ge", "Ge", "Ge", "Ge", "Ge", "Ge", "Ge", "B", "B", "B", "B", "B", "B", "Nb", "Nb", "Nb", "Nb", "Nb", "Nb", "B", "B", "B", "B", "B", "B", "B", "B", "B", "B", "B", "B", "Nb", "Nb", "Nb", "Nb", "Nb", "Nb", "B", "B", "B", "B", "B", "B", "B", "B", "B", "B", "B", "B", "Nb", "Nb", "Nb", "Nb", "Nb", "Nb", "B", "B", "B", "B", "B", "B", "B", "B", "B", "B", "B", "B", "Nb", "Nb", "Nb", "Nb", "Nb", "Nb", "B", "B", "B", "B", "B", "B"], "cartesian_positions_angstrom": [[-2.37, 7.069, -17.552], [-3.046, 2.397, -17.548], [-5.056, 8.406, -17.543], [-0.367, 1.054, -17.536], [-5.717, 3.736, -17.528], [0.302, 5.741, -17.529], [-2.842, 9.469, -17.246], [-6.164, 6.17, -17.213], [-0.82, 3.499, -17.192], [-3.504, 4.819, -17.198], [-0.157, 8.171, -17.174], [2.52, 6.835, -17.143], [-3.965, 7.204, -16.856], [-1.306, 5.89, -16.849], [-1.963, 1.209, -16.838], [-4.648, 2.554, -16.836], [-7.312, 3.88, -16.836], [1.384, 4.56, -16.834], [-3.76, 10.844, -15.472], [-1.802, 4.905, -15.389], [1.529, 8.311, -15.375], [-1.127, 9.594, -15.347], [-4.473, 6.194, -15.325], [0.898, 3.544, -15.318], [-2.939, 2.63, -15.224], [-0.217, 1.29, -15.195], [-4.899, 8.552, -15.176], [-2.27, 7.334, -15.17], [0.358, 5.917, -15.172], [-5.64, 3.988, -15.108], [-2.718, 9.709, -14.886], [-6.068, 6.356, -14.829], [-0.71, 3.72, -14.772], [-3.375, 5.038, -14.768], [-0.039, 8.423, -14.751], [2.617, 7.008, -14.081], [-7.384, 4.072, -12.82], [-0.744, 7.973, -12.805], [-3.544, 8.095, -12.802], [-3.532, 4.127, -12.748], [-0.902, 3.902, -12.726], [-0.101, 5.976, -11.498], [-0.076, 10.037, -11.459], [-0.04, 1.976, -11.405], [-3.842, 10.091, -11.38], [-3.96, 6.111, -11.325], [2.01, 6.024, -10.121], [-2.06, 1.888, -9.997], [-6.037, 6.09, -9.986], [-1.976, 6.022, -9.877], [-1.949, 10.102, -9.853], [2.017, 4.076, -8.58], [1.985, 7.951, -8.555], [-2.014, 3.946, -8.56], [-6.002, 4.1, -8.506], [-1.975, 8.048, -8.487], [0.003, 4.004, -7.139], [4.003, 8.031, -7.124], [-4.015, 8.052, -7.116], [-3.995, 4.031, -7.095], [0.018, 8.008, -7.077], [0.004, 10.038, -5.68], [-4.009, 6.041, -5.682], [-4.012, 10.047, -5.682], [-0.001, 2.009, -5.691], [-0.003, 5.996, -5.679], [2.007, 6.02, -4.257], [-2.007, 2.007, -4.257], [-2.007, 6.02, -4.257], [-2.007, 10.033, -4.257], [-6.02, 6.02, -4.257], [2.007, 8.027, -2.838], [-2.007, 4.013, -2.838], [-2.007, 8.027, -2.838], [-6.02, 4.013, -2.838], [-6.02, 8.027, -2.838], [-4.013, 8.027, -1.419], [0.0, 0.0, -1.419], [0.0, 4.013, -1.419], [0.0, 8.027, -1.419], [-4.013, 4.013, -1.419], [-4.013, 10.033, 0.0], [0.0, 2.007, 0.0], [0.0, 6.02, 0.0], [0.0, 10.033, 0.0], [-4.013, 6.02, 0.0], [-2.007, 6.02, 1.419], [-2.007, 10.033, 1.419], [-6.02, 6.02, 1.419], [2.007, 6.02, 1.419], [-2.007, 2.007, 1.419], [-2.007, 8.027, 2.838], [-6.02, 4.013, 2.838], [-6.02, 8.027, 2.838], [2.007, 8.027, 2.838], [-2.007, 4.013, 2.838], [0.0, 4.013, 4.257], [0.0, 8.027, 4.257], [-4.013, 4.013, 4.257], [-4.013, 8.027, 4.257], [0.0, 0.0, 4.257], [0.028, 6.019, 5.69], [-0.018, 10.023, 5.689], [-4.037, 6.025, 5.661], [-4.028, 10.038, 5.7], [0.006, 2.005, 5.685], [-2.021, 5.997, 7.035], [-2.009, 1.894, 7.09], [-2.029, 10.095, 7.128], [-6.016, 6.091, 7.128], [2.014, 5.996, 7.186], [-2.027, 3.943, 8.386], [-2.062, 8.007, 8.434], [-6.037, 4.124, 8.563], [2.048, 7.976, 8.65], [-6.005, 8.032, 8.69], [-3.952, 3.988, 9.878], [-0.094, 7.977, 9.887], [-0.146, 4.018, 9.939], [-3.91, 8.056, 10.086], [0.057, 0.142, 10.136], [-3.091, 10.164, 11.276], [-0.312, 9.966, 11.29], [-0.519, 6.009, 11.306], [-3.437, 5.952, 11.317], [-0.477, 2.246, 11.677], [-4.256, 5.19, 13.196], [1.097, 2.558, 13.2], [-3.597, 9.851, 13.25], [1.787, 7.245, 13.272], [-1.569, 3.876, 13.314], [-0.911, 8.558, 13.319], [-2.677, 1.614, 13.565], [-0.065, 0.264, 13.601], [0.617, 4.988, 13.624], [-1.999, 6.27, 13.618], [-4.722, 7.612, 13.646], [-5.382, 2.909, 13.642], [-5.862, 5.344, 13.736], [2.824, 6.011, 13.754], [-3.169, 4.018, 13.792], [0.197, 7.41, 13.809], [-2.505, 8.669, 13.832], [-0.475, 2.741, 13.949], [-6.355, 4.345, 15.278], [-3.676, 3.003, 15.288], [2.342, 5.012, 15.299], [-3.008, 7.677, 15.307], [-1.004, 1.652, 15.307], [-0.328, 6.362, 15.316], [-4.156, 5.403, 15.631], [1.201, 2.725, 15.64], [-3.483, 10.083, 15.642], [1.874, 7.419, 15.664], [-1.476, 4.079, 15.687], [-0.802, 8.757, 15.684], [0.079, 0.471, 15.983], [-2.602, 1.814, 15.986], [-4.609, 7.833, 15.993], [0.75, 5.169, 16.0], [-5.278, 3.156, 15.994], [-1.93, 6.5, 16.011], [0.913, 8.836, 17.408], [0.245, 4.151, 17.403], [-1.771, 10.175, 17.401], [-2.44, 5.492, 17.407], [3.589, 7.494, 17.4], [-5.11, 6.825, 17.394], [-2.897, 7.912, 17.748], [-3.572, 3.221, 17.744], [2.455, 5.237, 17.748], [-6.24, 4.571, 17.74], [-0.221, 6.57, 17.758], [-0.893, 1.881, 17.749], [-0.678, 9.005, 18.11], [-1.348, 4.32, 18.109], [-3.354, 10.343, 18.102], [-4.025, 5.658, 18.098], [1.999, 7.664, 18.11], [1.33, 2.982, 18.101], [-1.169, 8.012, 19.502], [-1.843, 3.328, 19.498], [-3.848, 9.352, 19.489], [-4.517, 4.67, 19.495], [1.502, 6.68, 19.521], [0.834, 1.993, 19.494], [-4.968, 7.111, 19.849], [-1.629, 10.449, 19.854], [0.374, 4.426, 19.851], [3.722, 7.772, 19.859], [-2.297, 5.761, 19.85], [1.044, 9.103, 19.861], [-2.752, 8.177, 20.187], [-3.426, 3.502, 20.199], [2.584, 5.508, 20.2], [-6.106, 4.836, 20.197], [-0.084, 6.847, 20.216], [-0.754, 2.162, 20.201]]}, "structure_relaxed_in_r2scan": {"lattice_angstrom": [[4.013, 8.027, 0.0], [-8.027, 4.013, 0.0], [-0.929, 0.041, 39.09]], "species": ["B", "B", "B", "B", "B", "B", "Nb", "Nb", "Nb", "Nb", "Nb", "Nb", "B", "B", "B", "B", "B", "B", "B", "B", "B", "B", "B", "B", "Nb", "Nb", "Nb", "Nb", "Nb", "Nb", "B", "B", "B", "B", "B", "Ge", "Ge", "Ge", "Ge", "Ge", "Ge", "Ge", "Ge", "Ge", "Ge", "Ge", "Ge", "Ge", "Ge", "Ge", "Ge", "Ge", "Ge", "Ge", "Ge", "Ge", "Ge", "Ge", "Ge", "Ge", "Ge", "Ge", "Ge", "Ge", "Ge", "Ge", "Ge", "Ge", "Ge", "Ge", "Ge", "Ge", "Ge", "Ge", "Ge", "Ge", "Ge", "Ge", "Ge", "Ge", "Ge", "Ge", "Ge", "Ge", "Ge", "Ge", "Ge", "Ge", "Ge", "Ge", "Ge", "Ge", "Ge", "Ge", "Ge", "Ge", "Ge", "Ge", "Ge", "Ge", "Ge", "Ge", "Ge", "Ge", "Ge", "Ge", "Ge", "Ge", "Ge", "Ge", "Ge", "Ge", "Ge", "Ge", "Ge", "Ge", "Ge", "Ge", "Ge", "Ge", "Ge", "Ge", "Ge", "Ge", "Ge", "Ge", "B", "B", "B", "B", "B", "B", "Nb", "Nb", "Nb", "Nb", "Nb", "Nb", "B", "B", "B", "B", "B", "B", "B", "B", "B", "B", "B", "B", "Nb", "Nb", "Nb", "Nb", "Nb", "Nb", "B", "B", "B", "B", "B", "B", "B", "B", "B", "B", "B", "B", "Nb", "Nb", "Nb", "Nb", "Nb", "Nb", "B", "B", "B", "B", "B", "B", "B", "B", "B", "B", "B", "B", "Nb", "Nb", "Nb", "Nb", "Nb", "Nb", "B", "B", "B", "B", "B", "B"], "cartesian_positions_angstrom": [[-2.364, 7.078, -17.53], [-3.039, 2.398, -17.53], [-5.045, 8.415, -17.512], [-0.362, 1.067, -17.515], [-5.708, 3.75, -17.502], [0.308, 5.74, -17.502], [-2.841, 9.461, -17.232], [-6.164, 6.164, -17.201], [-0.819, 3.506, -17.173], [-3.507, 4.801, -17.166], [-0.156, 8.159, -17.132], [2.52, 6.832, -17.147], [-3.965, 7.206, -16.834], [-1.296, 5.894, -16.824], [-1.96, 1.212, -16.814], [-4.642, 2.553, -16.817], [-7.315, 3.888, -16.828], [1.382, 4.562, -16.802], [-3.772, 10.829, -15.482], [-1.804, 4.887, -15.385], [1.522, 8.304, -15.35], [-1.133, 9.59, -15.349], [-4.481, 6.183, -15.318], [0.892, 3.528, -15.289], [-2.94, 2.624, -15.209], [-0.23, 1.284, -15.198], [-4.906, 8.526, -15.148], [-2.28, 7.321, -15.145], [0.364, 5.898, -15.159], [-5.672, 3.974, -15.062], [-2.731, 9.686, -14.896], [-6.084, 6.329, -14.824], [-0.723, 3.697, -14.738], [-3.378, 5.02, -14.754], [-0.055, 8.408, -14.741], [2.622, 7.003, -14.084], [-7.342, 4.042, -12.792], [-0.785, 7.998, -12.783], [-3.611, 8.081, -12.781], [-3.482, 4.13, -12.716], [-0.888, 3.917, -12.677], [-0.105, 5.994, -11.483], [-0.082, 10.038, -11.455], [-0.028, 1.966, -11.406], [-3.864, 10.082, -11.362], [-3.959, 6.111, -11.315], [2.004, 6.031, -10.099], [-2.052, 1.895, -10.0], [-6.033, 6.084, -9.978], [-1.988, 6.032, -9.872], [-1.958, 10.111, -9.854], [2.013, 4.069, -8.574], [1.98, 7.965, -8.545], [-2.012, 3.958, -8.561], [-6.011, 4.096, -8.499], [-1.979, 8.057, -8.487], [0.002, 4.002, -7.134], [4.001, 8.033, -7.117], [-4.018, 8.057, -7.114], [-3.997, 4.032, -7.098], [0.012, 8.012, -7.075], [0.004, 10.041, -5.68], [-4.008, 6.042, -5.685], [-4.013, 10.048, -5.68], [-0.001, 2.009, -5.687], [-0.005, 5.999, -5.68], [2.007, 6.02, -4.257], [-2.007, 2.007, -4.257], [-2.007, 6.02, -4.257], [-2.007, 10.033, -4.257], [-6.02, 6.02, -4.257], [2.007, 8.027, -2.838], [-2.007, 4.013, -2.838], [-2.007, 8.027, -2.838], [-6.02, 4.013, -2.838], [-6.02, 8.027, -2.838], [-4.013, 8.027, -1.419], [0.0, 0.0, -1.419], [0.0, 4.013, -1.419], [0.0, 8.027, -1.419], [-4.013, 4.013, -1.419], [-4.013, 10.033, 0.0], [0.0, 2.007, 0.0], [0.0, 6.02, 0.0], [0.0, 10.033, 0.0], [-4.013, 6.02, 0.0], [-2.007, 6.02, 1.419], [-2.007, 10.033, 1.419], [-6.02, 6.02, 1.419], [2.007, 6.02, 1.419], [-2.007, 2.007, 1.419], [-2.007, 8.027, 2.838], [-6.02, 4.013, 2.838], [-6.02, 8.027, 2.838], [2.007, 8.027, 2.838], [-2.007, 4.013, 2.838], [0.0, 4.013, 4.257], [0.0, 8.027, 4.257], [-4.013, 4.013, 4.257], [-4.013, 8.027, 4.257], [0.0, 0.0, 4.257], [0.027, 6.015, 5.684], [-0.014, 10.02, 5.684], [-4.024, 6.024, 5.663], [-4.022, 10.035, 5.7], [0.01, 2.006, 5.683], [-2.007, 5.979, 7.041], [-2.006, 1.894, 7.082], [-2.019, 10.071, 7.129], [-6.006, 6.08, 7.122], [2.012, 5.993, 7.172], [-2.016, 3.925, 8.392], [-2.028, 7.982, 8.438], [-6.009, 4.111, 8.545], [2.046, 7.969, 8.631], [-6.008, 8.027, 8.678], [-3.947, 3.971, 9.882], [-0.077, 7.943, 9.905], [-0.136, 3.992, 9.952], [-3.9, 8.04, 10.061], [0.074, 0.108, 10.087], [-3.085, 10.137, 11.261], [-0.346, 9.963, 11.266], [-0.489, 5.979, 11.328], [-3.417, 5.937, 11.305], [-0.472, 2.135, 11.595], [-4.246, 5.233, 13.201], [1.096, 2.584, 13.187], [-3.581, 9.892, 13.256], [1.783, 7.272, 13.276], [-1.551, 3.94, 13.338], [-0.9, 8.599, 13.337], [-2.671, 1.649, 13.524], [-0.064, 0.288, 13.611], [0.635, 5.036, 13.638], [-1.98, 6.318, 13.618], [-4.724, 7.648, 13.641], [-5.368, 2.958, 13.645], [-5.857, 5.376, 13.735], [2.834, 6.048, 13.747], [-3.159, 4.049, 13.816], [0.204, 7.444, 13.849], [-2.498, 8.708, 13.854], [-0.465, 2.792, 13.931], [-6.352, 4.367, 15.268], [-3.667, 3.031, 15.273], [2.349, 5.032, 15.286], [-3.008, 7.706, 15.298], [-0.994, 1.69, 15.288], [-0.319, 6.395, 15.318], [-4.154, 5.44, 15.61], [1.209, 2.751, 15.632], [-3.476, 10.103, 15.642], [1.88, 7.45, 15.671], [-1.456, 4.134, 15.697], [-0.796, 8.804, 15.685], [0.083, 0.497, 15.971], [-2.598, 1.829, 15.961], [-4.602, 7.861, 15.987], [0.753, 5.185, 15.988], [-5.275, 3.18, 15.986], [-1.927, 6.527, 16.006], [0.916, 8.853, 17.397], [0.245, 4.16, 17.39], [-1.778, 10.185, 17.384], [-2.45, 5.506, 17.392], [3.587, 7.507, 17.385], [-5.11, 6.832, 17.373], [-2.9, 7.924, 17.745], [-3.572, 3.211, 17.733], [2.449, 5.238, 17.746], [-6.248, 4.578, 17.738], [-0.223, 6.564, 17.754], [-0.902, 1.892, 17.744], [-0.687, 8.997, 18.089], [-1.359, 4.318, 18.095], [-3.365, 10.342, 18.082], [-4.03, 5.664, 18.084], [1.988, 7.659, 18.089], [1.323, 2.977, 18.081], [-1.187, 7.991, 19.486], [-1.858, 3.318, 19.481], [-3.863, 9.339, 19.474], [-4.531, 4.653, 19.479], [1.49, 6.668, 19.505], [0.823, 1.977, 19.473], [-4.99, 7.095, 19.821], [-1.649, 10.423, 19.823], [0.352, 4.393, 19.816], [3.711, 7.76, 19.832], [-2.313, 5.727, 19.817], [1.024, 9.07, 19.821], [-2.769, 8.149, 20.172], [-3.444, 3.478, 20.188], [2.558, 5.474, 20.18], [-6.125, 4.803, 20.174], [-0.114, 6.815, 20.196], [-0.778, 2.136, 20.176]]}}], "notes_on_the_results": {"notes": ["the chemical potentials given are in the middle of the range that the two crystals allow; the search could add or remove atoms at those, as if from a reservoir, and the interface energy includes what that gained; had the two crystals been their only source, with pure elements left over, the same cells would give about 2.3 J/m², or less if those elements reacted in turn", "at hole barriers under 0.02 eV the Fermi level is inside r²SCAN's own valence band, whose holes may hold the barrier up"]}, "run_times": ["structure search with the learned potential PET-MAD, 7 runs (158 to 259 atoms): 609 to 1,116 s each on 16 vCPUs (AMD EPYC, Intel Xeon).", "r²SCAN relaxation in our DFT code, 3 runs (190 to 212 atoms): 224 to 418 s each on 16 vCPUs (AMD EPYC, Intel Xeon).", "r²SCAN single point in our DFT code (212 atoms): 320 s on 60 vCPUs (AMD EPYC).", "r²SCAN relaxation in our DFT code (252 atoms): 387 s on 60 vCPUs (AMD EPYC).", "r²SCAN single point in our DFT code, 2 runs (198 to 252 atoms): 231 to 301 s each on 60 vCPUs (AMD EPYC).", "r²SCAN single point in our DFT code (190 atoms): 186 s on 16 vCPUs (AMD EPYC)."]}